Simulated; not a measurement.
{"formula": "Mg3TeO6", "space_group": "R3", "property": "point defect", "of": {"defect": "N on O's site", "site": ["O", "9b", 0.0352, 0.6983, 0.7698]}, "method": {"name": "r²SCAN supercell at one k-point, searched from several starting structures in PBEsol, corrected for its size, and set against HSE06's band edges", "program": "VASP 6.6.1, with our DFT code for the band edges and the permittivity, and pydefect 0.10.1 for the correction", "known_error": "Twenty-four acceptors' levels were 0.26 eV from measured ones on average, and mostly too deep; formation energies were 0.5 eV off for Schottky and Frenkel pairs, nearly all in halides, and a like calculation of neutral oxygen vacancies was 0.8 eV off."}, "notes": ["Charges from +1 to −1 were calculated, in a supercell of 80 atoms whose images lie 10.3 Å apart. There, at one mean-value k-point, away from Γ, VASP relaxed twelve defect structures with PBEsol, and then, with r²SCAN, the best at each charge that the defect held. A relaxation stops, often at its first step in the second functional, once it is predicted to gain under 4 meV more in the first or 8 meV in the second, and that gain is counted. One that runs out of steps may have up to 50 meV left. The size correction (after Kumagai and Oba) uses a static permittivity of 8.3 to 10.4 by axis. Of two sites it is on the one that is lowest at a charge of −1, by 0.44 eV in PBEsol. Its other charges were started only there, and on another site its levels may differ.", "N₂ and O₂ are taken as no richer than at 1000 K and 1 bar, and all else is at 0 K.", "Each charge's spin was chosen at a k-point that splits degenerate levels, and in PBEsol unless another came close there, so a higher one may be the true one. Only the nearest neighbours are listed, so longer bonds may be left out. HSE06 often makes so wide a gap too narrow, by a few tenths of an eV or, in the widest, by over 2 eV, so levels may lie further from one edge or both than is given, and one just inside the true gap may be missed. The edges' error also passes into the formation energies of charged states, and of those with a shallow or localised carrier.", "The remaining notes are on the crystal's structure and ground state.", "The gap in r²SCAN is typically 20 to 30% too narrow, by our tests."], "caution": "The crystal's structure or ground state is in some doubt; see the notes after the results.", "structure": {"cell": {"a": 5.146, "c": 13.839}, "sites": [["Mg", "3a", 0, 0, 0], ["Mg", "3a", 0, 0, 0.2104], ["Mg", "3a", 0, 0, 0.4938], ["Te", "3a", 0, 0, 0.6991], ["O", "9b", 0.0352, 0.6983, 0.7698], ["O", "9b", 0.0451, 0.372, 0.2761]], "relaxed_in": "r²SCAN", "starting_structure": "a calculated one from the Open Quantum Materials Database"}, "values": {"host_band_gap_eV": 5.04, "stable_charges": [1, 0, -1], "transition_levels": [{"charges": "+1/0", "above_valence_band_eV": 1.38, "below_conduction_band_eV": 3.66}, {"charges": "0/-1", "above_valence_band_eV": 3.04, "below_conduction_band_eV": 1.99}], "formation_energy_with_fermi_level_at_valence_band_top_eV": {"+1": 2.76, "0": 4.14, "-1": 7.18}, "formation_energy_with_fermi_level_in_mid_gap_eV": 4.14, "growth_for_these_energies": {"favours_the_defect": "most", "chemical_potentials_from_elements_at_0_K_eV": {"N": -1.03, "O": -1.81}, "in_equilibrium_with": ["N₂ gas at 1000 K and 1 bar", "elemental Te", "solid MgO from the Materials Project"]}, "unpaired_electrons": {"+1": 2, "0": 1, "-1": 0}, "capture_of_a_carrier": {"charge_before": -1, "captures": "hole", "zero_phonon_line_eV": 3.04, "relaxation_energy_eV": 1.14, "mean_phonon_energy_meV": 63, "huang_rhys_factor": 18.0, "classical_barrier_to_nonradiative_capture_eV": 0.79, "emission_peak_if_radiative_eV": 1.9, "emission_width_at_300_K_eV": 0.69}}, "ground_state": {"method": "r²SCAN", "program": "our DFT code", "energy_above_hull_meV_per_atom": 10, "magnetic_order": "none"}, "notes_on_the_results": {"notes": ["Aligned by the mean electrostatic potential, HSE06's valence-band top lies 0.87 eV below r²SCAN's, and its conduction-band bottom 0.28 eV above r²SCAN's, whose gap is 3.89 eV with the supercell's settings. These values leave out spin–orbit coupling, which hardly changes the ground state's gap. Unless it is said below, a deep level stays put while those edges move, so its depth changes by that edge's shift.", "At a charge of −1, it has 1 Te at 1.88 Å and 3 Mg at 2.02 to 2.11 Å, where O had 1 Te at 1.92 Å and 3 Mg at 2.05 to 2.20 Å. At a charge of 0, with one unpaired electron and 79% of the atoms' spin on one N, it has 1 Te at 1.96 Å and 3 Mg at 2.08 to 2.24 Å, where O had 1 Te at 1.92 Å and 3 Mg at 2.05 to 2.20 Å. At a charge of +1, with two unpaired electrons and 74% of the atoms' spin on one N, it has 1 Te at 2.04 Å and 3 Mg at 2.17 to 2.44 Å, where O had 1 Te at 1.92 Å and 3 Mg at 2.05 to 2.20 Å.", "At a charge of −1 the defect can capture a hole from the valence-band top, which frees 3.04 eV. The atoms then move, by 1.8 amu^½ Å in mass-weighted distance, and give 1.14 eV to phonons, so the emission peaks at 1.90 eV. Of that relaxation, 0.41 eV is the correction for the cell's size, mostly for the ions' polarisation beyond it. The motion and its forces are only those within the cell. By the forces that set off that motion, the phonons' mean energy is 63 meV, and so the Huang–Rhys factor is 18. That makes the band 0.63 eV wide at half its height in the cold, and 0.69 eV at 300 K. The two states' parabolas cross 0.79 eV up, which is the classical barrier to capture without light. Any error in HSE06's gap passes into these energies. Stiff modes rule the phonons' mean energy, so the Huang–Rhys factor is a lower bound. The hole is taken from its band's edge, though by this method it first traps itself in this crystal, by 0.99 eV, which would lower the zero-phonon line by as much. In our tests in GaN, this method's emission peaks were 0.15 to 0.9 eV too low.", "The remaining notes are on the crystal's structure and ground state.", "The crystal lies 10 meV per atom above another structure of this formula, one from the Materials Project in space group R-3."]}, "run_times": {"this_property": ["Our DFT code, r²SCAN single point (10 atoms, 98 k-points): 8 s on 4 vCPUs (Intel Xeon).", "Our DFT code, HSE06 single point with band energies (10 atoms, 4×4×4 k-mesh, bands at 2 k-points): 26 s on 16 vCPUs (Intel Xeon).", "Our DFT code, r²SCAN single point with band energies (10 atoms, 6×6×6 k-mesh, bands at 4 k-points): 10 s on 4 vCPUs (Intel Xeon).", "Our DFT code, r²SCAN DFPT Γ-point phonons, permittivity and Born charges with their ground state (10 atoms, 98 k-points, further k-points of its own for the field's response): 26 s on 16 vCPUs (Intel Xeon).", "pydefect, finite-size charge corrections, 12 runs: 2 to 3 s each on 4 vCPUs (AMD EPYC), summing to 26 s.", "Its runs, timed or not, include those on the perfect crystal, and any on an element, but not those behind its hull of competing phases."]}}